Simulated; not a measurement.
{"material": "amorphous Bi₆₇W₃₃ oxide", "family": "optical oxide films and glasses", "design": {"base": "Bi", "second": "W", "second_percent": 33, "third": null, "third_percent": 0, "fourth": null, "fourth_percent": 0}, "nominal_atomic_percent": {"Bi": 22.37, "O": 66.61, "W": 11.02}, "method": "The learned potential PET-MAD-S 1.6 cooled 6 melts of about 100 atoms (starting temperature 4000 to 4400 K) at 88 to 98 K/ps, with its pressure corrected to DFT's, to 45% of their starting temperature, and then to 300 K in a few ps. r²SCAN+rVV10 then relaxed each glass's atoms and volume at 0 K. Springs kept the hot anions from pairing. So fast a quench leaves more disorder than a real glass has, and the composition may really crystallise or unmix. VASP then calculated the cells in r²SCAN+rVV10 at one k-point, without spin. A cell counts as relaxed if no force is over 0.15 eV/Å. A learned potential proposes how the ions follow a strain or a field, and directions in which it slides are pinned. That can leave one cell's modulus a fifth too high. The moduli are Voigt's averages, an upper bound. Neighbours are counted within 1.32 times the cation's usual distance to its three nearest anions, and their means are over the cations. The mean bond length averages each kind of bond's median. The formation energy is from the elements' crystals and molecules, whose runs had their own cutoff and k-meshes, with no correction. The electrons' responses are plain r²SCAN's. ε∞ and the Born charges are from our DFT code, by perturbation theory on a 3×3×3 mesh, and the ions' part of κ from its r²SCAN+rVV10 forces at one k-point. For the charges and the ions' part, our DFT code first relaxed each cell's atoms and volume again, in r²SCAN+rVV10. ε∞, the other values and any relaxed structure shown are of the cells as VASP had relaxed them. The spectrum is VASP's, of independent electrons on a 2×2×2 mesh, with the empty bands raised by HSE06's shift. Tauc's line is fitted where α is 30,000 to 200,000 per cm, and no gap is given where it ends well below the cells' lowest transitions. The index is at 633 nm, from our DFT code's ε∞, with that spectrum's dispersion.", "check_against_measurements": {"summary": "Against measurements on dense films and bulk glasses of oxides and oxynitrides, this method's mean error, and its root-mean-square error in a change, were: density 1% low and 5% (45 cases); Young's modulus 18% low and 21% (29 cases); index 1% high and 3% (34 cases); dielectric constant κ 3% low and 37% (76 cases); Tauc gap 13% low and 23% (31 cases, and 1 with no value). Over amorphous materials of all sorts, they were 1% high and 2% for 50 bond lengths, and 1% high and 13% for 53 coordination numbers. No formation energy or thermal conductivity was compared. Those cases had ε∞, the Born charges and the forces from VASP, so the index and κ with our DFT code's haven't been compared with measurements.", "properties": {"density": {"bar": "met", "least_change_taken_as_resolved": "12%"}, "Young's modulus": {"bar": "missed, with an error in a change of 21% (23% among films), against a bar of 11% and 64% for predicting no change", "least_change_taken_as_resolved": "26%"}, "refractive index": {"bar": "missed, with an error in a change of 4.1% among films, against a bar of 3.5% and 19% for predicting no change", "least_change_taken_as_resolved": "7%"}, "dielectric constant κ": {"bar": "missed, with an error in a change of 37% (45% among films), against a bar of 15% and 90% for predicting no change", "least_change_taken_as_resolved": "57%"}, "Tauc gap": {"bar": "missed, with an error in a change of 23%, against a bar of 9% and 39% for predicting no change", "least_change_taken_as_resolved": "26%"}, "mean bond length": {"bar": "missed, with an error in a change of 2.7% among films, against a bar of 2% and 22% for predicting no change", "least_change_taken_as_resolved": "4%"}, "mean coordination number": {"bar": "missed, with an error in a change of 13% (15% among films), against a bar of 10% and 69% for predicting no change", "least_change_taken_as_resolved": "17%"}}}, "density_g_per_cm3": {"mean": 7.525, "standard_error": 0.241, "cells": 6}, "youngs_modulus_gpa": {"mean": 39.6, "standard_error": 5.099, "cells": 5}, "refractive_index": {"mean": 2.185, "standard_error": 0.046, "cells": 4}, "static_dielectric_constant": {"mean": 23.222, "standard_error": 2.21, "cells": 4}, "tauc_gap_ev": {"mean": 3.451, "standard_error": 0.038, "cells": 4}, "mean_coordination": {"mean": 5.505, "standard_error": 0.081, "cells": 6}, "mean_bond_length_angstrom": {"mean": 2.188, "standard_error": 0.007, "cells": 6}, "formation_energy_ev_per_atom": {"mean": -1.771, "standard_error": 0.005, "cells": 6}, "reuss_lower_bound_on_youngs_modulus_gpa": 34.693, "neighbours": {"Bi": {"O": {"number": 5.828, "median_distance_angstrom": 2.337}}, "O": {"Bi": {"number": 1.957, "median_distance_angstrom": 2.337}, "W": {"number": 0.802, "median_distance_angstrom": 1.825}}, "W": {"O": {"number": 4.848, "median_distance_angstrom": 1.825}}}, "spectrum": {"note": "Near and below the gap it includes the defect states that so fast a quench leaves.", "photon_energy_ev": [2.5, 3.0, 3.5, 4.0, 4.5, 5.0, 5.5, 6.0, 6.5], "epsilon_2": [0.0, 0.0, 0.032, 0.662, 1.937, 3.47, 4.64, 5.467, 5.959]}, "notes_on_the_results": {"remarks": ["Cell 6 gave no elastic constants. They came out unstable, which this method's noise can cause.", "HSE06's highest filled and lowest empty levels at Γ, which may be a defect's, lie 3.22, 3.64, 3.77, 3.75 eV apart in the cells. It puts the six levels on each side of the gap 0.81 eV further apart, on average, than r²SCAN does.", "Tauc's line is fitted to the cells' mean r²SCAN spectrum of independent electrons, raised by that much, where α is 30,000 to 200,000 cm⁻¹. α first reaches 10,000 cm⁻¹ at 3.75 eV and 100,000 cm⁻¹ at 4.30 eV.", "The cells' own indices are 2.284, 2.174, 2.215, 2.061, and those cells' mean density is 7.515 g/cm³."]}, "run_times": ["melt and quench on the learned potential PET-MAD-S 1.6, 6 runs (99 to 104 atoms): 4,823 to 16,939 s each on 4 vCPUs (AMD EPYC, Intel Xeon).", "r²SCAN response to a field in our DFT code, 8 runs (99 atoms): 34 to 55 s each on one H100.", "r²SCAN+rVV10 relaxation in our DFT code, 4 runs (99 atoms): 77 to 167 s each on 8 vCPUs (AMD EPYC, Intel Xeon).", "r²SCAN+rVV10 force constants in our DFT code, along moves proposed by the learned potential PET-MAD-S 1.6, 4 runs (99 atoms): 217 to 951 s each on 8 vCPUs (AMD EPYC, Intel Xeon)."]}